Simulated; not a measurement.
{"formula": "RhCu6Au", "space_group": "P4/mmm", "property": "optical response and colour of a metal", "method": {"name": "r²SCAN", "program": "dft", "known_error": "In our tests on 21 metals, its reflectance near 633 nm missed the measured one by 4 percentage points in the median, but by 19 to 28 in copper, TiN and AuAl₂, and in an earlier test by 38 in VN."}, "notes": ["The spectrum is that of independent particles, without local fields or spin–orbit coupling. The free electrons' damping isn't calculated, but taken as 0.1 eV. The transitions between bands are smeared by 0.1 eV, and their lifetimes, which would smooth peaks and dips, are left out.", "A reflectance is a flat surface's at normal incidence, and the colour is that of its mirror reflection in daylight. They and ε are means over polarisations. The film is free-standing and has that mean ε, and the sunlight is AM1.5G. The sphere is far smaller than the wavelength, and a value for a range is a mean over photon energy.", "r²SCAN puts the filled d bands of Cu too high, so any transitions from them begin too low, in a true metal by some tenths of an eV.", "The lowest plasmon is taken as the first energy at which ε₁ rises through zero with an ε₂ under 2, or under 5 if that zero is sharp."], "structure": {"cell": {"a": 3.685, "c": 7.406}, "sites": [["Rh", "1a", 0, 0, 0], ["Cu", "1c", 0.5, 0.5, 0], ["Cu", "1d", 0.5, 0.5, 0.5], ["Cu", "4i", 0, 0.5, 0.2433], ["Au", "1b", 0, 0, 0.5]], "relaxed_in": "r²SCAN", "starting_structure": "a calculated one from the Alexandria database"}, "values": {"unscreened_plasma_energy_of_free_electrons_eV": 5.41, "least_unscreened_plasma_energy_over_polarisations_eV": 5.35, "polarisation_of_plasmon_and_onset": "none, as they are those of the mean ε", "lowest_plasmon_eV": null, "interband_onset_eV": null, "reflectance_percent": {"450 nm": 59, "550 nm": 64, "633 nm": 67, "650 nm": 67}, "permittivity_at_633_nm": {"ε1": -11, "ε2": 20}, "interband_ε2": {"0.5 eV": 73, "0.75 eV": 41, "1 eV": 32, "1.25 eV": 40, "1.5 eV": 29, "2 eV": 19, "3 eV": 10, "5 eV": 5.1}, "plasmonic_quality_−ε1/ε2_at_633_nm": 0.57, "colour_CIELAB": {"L*": 84, "a*": 0, "b*": 4, "C*": 4}, "sunlight_absorbed_by_an_opaque_piece_percent": 32, "daylight_through_a_10_nm_film_percent": 23, "width_of_hyperbolic_range_eV": 0.0, "absorption_of_a_small_sphere_in_water_um2_per_um3": {"400 to 700 nm": 18, "700 to 1350 nm": 4.0}, "mean_interband_ε2_from_800_to_2500_nm": 40}, "ground_state": {"method": "r²SCAN", "program": "dft", "energy_above_hull_meV_per_atom": 7, "magnetic_order": "none"}, "notes_on_the_results": {"notes": ["The free electrons' plasma energy is 5.41 eV (5.4 across c and 5.5 along c). The mean ε₁ first rises through zero at 8.48 eV, but with an ε₂ of 2.9 that is too damped to count as a plasmon. With such a loss a zero counts only if its width is under a fifth of its energy, and this one's width is more than that energy. The mean ε has no plasmon up to 23 eV.", "The mean ε₂ of the transitions between bands is already over 1 at 0.3 eV, the lowest energy that is looked at, so no onset is given.", "The absorption of a small sphere of it in water has no strong, clear peak between 0.5 and 5 eV, but rises to 88 μm² per μm³ by 5 eV. The sphere's plasmon needs ε₁ near −3.5 and a small ε₂."]}, "run_times": {"this_property": ["r²SCAN single point with independent-particle optics (8 atoms, 576 k-points, 114 bands, k·p interpolation between the k-points): 76 s on 4 vCPUs (AMD EPYC)."]}}